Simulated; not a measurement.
{"material": "GaN with Cr on 4.17% of the cation sites, stress-free", "series": ["GaN with 2 X on cation sites, in a cell of 48 formula units, stress-free: the element X changes", "GaN with n Cr on cation sites, in a cell of 48 formula units, stress-free: the number n changes"], "method": "Plane-wave PAW DFT in our DFT code, with static nuclei, in a neutral periodic cell of 48 formula units, Ga46Cr2N48. Structures were searched with the learned potential PET-MAD, which also proposed the steps, and relaxed on r²SCAN+rVV10's forces at the k-point (¼, ¼, ¼). Values in r²SCAN, PBEsol and LDA are each relaxed again in that functional, on its own lattice, and HSE06's are single points on the r²SCAN+rVV10 structures. Energies, gaps and charges are taken on four k-points that include Γ, after a search for lower electronic states, which also tries spin in the main method, and in the others if the gap is narrow. A gap is between the last filled and the first empty level there, a defect's included. The smooth cutoff is centred at 570 eV, or 510 eV in HSE06. The cell's size and c/a are free, and it keeps its hexagonal or cubic shape. The cations are in one fixed quasi-random arrangement. The moments of Cr start high and parallel, and there is no Hubbard U. The search for lower states seldom changes that order, though opposed moments can lie lower, and by unlike amounts in different structures. Coordinations are Hoppe's effective ones, with their weighted bond lengths. The layered structure is the wurtzite's own cell, relaxed with each column's mean buckling held at zero, so it needn't be a minimum. Rock salt and zinc blende have a quasi-random arrangement of their own. Two cells' levels are lined up by the mean electrostatic potential at their N atoms. There is no vibrational, surface or interface energy.", "known_errors": ["The checks against measurements give mean differences, for r²SCAN+rVV10 unless another method is named. Our marks were set beforehand. A value's is in brackets, and changes between compositions or stresses have to be within 50% of their size, with 80% going the right way.", "The lattice constant a, against AlScN and GaScN films: 0.8% off on 13 values (mark 1%); the changes are 31% off; 9 of 9 go the right way. This met our marks.", "The ratio c/a, against AlScN, AlBN, GaScN and ZnMgO films: 0.9% off on 20 values (mark 1.5%); the changes are 33% off; 12 of 12 go the right way. This met our marks.", "The HSE06 gap, against AlScN, AlBN, AlYN and ZnMgO films: 12% off on 13 values (mark 10%); the changes are 39% off; 7 of 8 go the right way. This missed our marks.", "The dopant's share past which rock salt is lower than wurtzite, against where it first appears in films: 33% off on 4 values (mark 25%). This missed our marks. It's 49% against 35 to 40% in AlScN, 37% against 58% in ZnMgO, and 19% against 30% in AlCrN.", "Other dopants weren't checked, nor the effects of vacancies or strain.", "VASP's r²SCAN+rVV10 differs by 1% on 7 energies (of 339 meV per formula unit on average).", "In undoped crystals, on 33 energies (of 350 meV per formula unit on average), the differences from the RPA are 3% for r²SCAN+rVV10, 5% for r²SCAN, 9% for PBEsol, 6% for LDA and 4% for HSE06.", "A doped cell's stress-free phases are searched twice, the second time harder. So a lower form may remain.", "Another quasi-random arrangement of the dopants changed 36 energies between phases by 5% on average, and 27 meV per formula unit at most."], "energy_over_the_wurtzite_phase_meV_per_formula_unit": {"layered hexagonal (held flat)": {"r²SCAN+rVV10": 446.1, "r²SCAN": 452.4, "PBEsol": 428.5, "LDA": 445.3, "HSE06": 447.6, "methods_agree_on_the_sign": "yes"}, "rock salt": {"r²SCAN+rVV10": 782.1, "r²SCAN": 838.5, "PBEsol": 759.6, "LDA": 776.1, "HSE06": 846.6, "methods_agree_on_the_sign": "yes"}, "zinc blende": {"r²SCAN+rVV10": 14.4, "r²SCAN": 14.8, "PBEsol": 8.4, "LDA": 7.6, "HSE06": 20.1, "methods_agree_on_the_sign": "yes"}}, "lowest_of_these": {"r²SCAN+rVV10": "wurtzite", "r²SCAN": "wurtzite", "PBEsol": "wurtzite", "LDA": "wurtzite", "HSE06": "wurtzite"}, "changes": {"from": "GaN, stress-free", "the layered hexagonal (held flat) phase's energy over the wurtzite phase's, in meV per formula unit": {"r²SCAN+rVV10": -44.1, "r²SCAN": -43.0, "PBEsol": -39.6, "LDA": -41.7, "HSE06": -42.1, "methods_agree_on_the_sign": "yes"}, "the rock salt phase's energy over the wurtzite phase's, in meV per formula unit": {"r²SCAN+rVV10": -109.2, "r²SCAN": -108.6, "PBEsol": -100.9, "LDA": -104.5, "HSE06": -108.5, "methods_agree_on_the_sign": "yes"}, "the zinc blende phase's energy over the wurtzite phase's, in meV per formula unit": {"r²SCAN+rVV10": 0.7, "r²SCAN": 0.8, "PBEsol": -3.2, "LDA": -3.2, "HSE06": 1.2, "methods_agree_on_the_sign": "too close to tell"}, "the wurtzite phase's gap, in eV": {"r²SCAN+rVV10": -1.78, "r²SCAN": -1.76, "PBEsol": -1.89, "LDA": -2.11, "HSE06": -1.3, "methods_agree_on_the_sign": "yes"}, "the wurtzite phase's last filled and first empty levels, in eV": {"HSE06": [1.33, 0.03]}}, "phases": {"wurtzite": {"search": "PET-MAD relaxed 51 starts, of which 51 kept this phase, and r²SCAN+rVV10 refined 2.", "r²SCAN+rVV10": {"a_A": 3.184, "c_A": 5.165, "c_over_a": 1.622, "mean_u": 0.3777, "least_and_most_buckling_of_a_column_A": [0.62, 0.64], "volume_per_cation_site_A3": 22.66, "by_element": {"Ga": {"coordination": 4.0, "bond_A": 1.944, "bader_charge_e": 1.67}, "Cr": {"coordination": 4.0, "bond_A": 1.966, "bader_charge_e": 1.6}, "N": {"coordination": 4.0, "bond_A": 1.945, "bader_charge_e": -1.66}}, "moment_muB": 6.0}, "r²SCAN": {"a_A": 3.19, "c_A": 5.176}, "PBEsol": {"a_A": 3.187, "c_A": 5.179}, "LDA": {"a_A": 3.156, "c_A": 5.137}, "gap_eV": {"r²SCAN+rVV10": 0.59, "r²SCAN": 0.6, "PBEsol": 0.0, "LDA": 0.02, "HSE06": 1.96}}, "layered hexagonal (held flat)": {"r²SCAN+rVV10": {"a_A": 3.312, "c_A": 4.667, "c_over_a": 1.409, "mean_u": 0.5, "least_and_most_buckling_of_a_column_A": [0.0, 0.0], "volume_per_cation_site_A3": 22.16, "by_element": {"Ga": {"coordination": 3.6, "bond_A": 1.941, "bader_charge_e": 1.71}, "Cr": {"coordination": 4.7, "bond_A": 2.026, "bader_charge_e": 1.62}, "N": {"coordination": 3.6, "bond_A": 1.944, "bader_charge_e": -1.7}}, "moment_muB": 6.0}, "r²SCAN": {"a_A": 3.312, "c_A": 4.711}, "PBEsol": {"a_A": 3.316, "c_A": 4.686}, "LDA": {"a_A": 3.287, "c_A": 4.636}, "gap_eV": {"r²SCAN+rVV10": 1.09, "r²SCAN": 1.1, "PBEsol": 0.23, "LDA": 0.14, "HSE06": 2.48}, "last_filled_and_first_empty_levels'_shifts_from_the_wurtzite_phase_eV": {"HSE06": [-0.54, -0.02]}}, "rock salt": {"search": "PET-MAD relaxed 51 starts, of which 51 kept this phase, and r²SCAN+rVV10 refined 2.", "r²SCAN+rVV10": {"a_A": 4.208, "volume_per_cation_site_A3": 18.63, "by_element": {"Ga": {"coordination": 6.0, "bond_A": 2.104, "bader_charge_e": 1.76}, "Cr": {"coordination": 6.0, "bond_A": 2.103, "bader_charge_e": 1.63}, "N": {"coordination": 6.0, "bond_A": 2.104, "bader_charge_e": -1.76}}, "moment_muB": 6.0}, "r²SCAN": {"a_A": 4.217}, "PBEsol": {"a_A": 4.217}, "LDA": {"a_A": 4.18}, "gap_eV": {"r²SCAN+rVV10": 1.07, "r²SCAN": 1.05, "PBEsol": 0.04, "LDA": 0.0, "HSE06": 2.05}, "last_filled_and_first_empty_levels'_shifts_from_the_wurtzite_phase_eV": {"HSE06": [-1.19, -1.1]}}, "zinc blende": {"search": "PET-MAD relaxed 51 starts, of which 51 kept this phase, and r²SCAN+rVV10 refined 2.", "r²SCAN+rVV10": {"a_A": 4.493, "volume_per_cation_site_A3": 22.67, "by_element": {"Ga": {"coordination": 4.0, "bond_A": 1.945, "bader_charge_e": 1.65}, "Cr": {"coordination": 4.0, "bond_A": 1.96, "bader_charge_e": 1.59}, "N": {"coordination": 4.0, "bond_A": 1.945, "bader_charge_e": -1.65}}, "moment_muB": 6.0}, "r²SCAN": {"a_A": 4.502}, "PBEsol": {"a_A": 4.5}, "LDA": {"a_A": 4.458}, "gap_eV": {"r²SCAN+rVV10": 0.32, "r²SCAN": 0.33, "PBEsol": 0.0, "LDA": 0.0, "HSE06": 1.67}, "last_filled_and_first_empty_levels'_shifts_from_the_wurtzite_phase_eV": {"HSE06": [0.12, -0.18]}}}, "r²SCAN+rVV10_structure_of_the_wurtzite_phase": {"cell_A": [[9.551, 0.0, 0.0], [0.0, 11.028, 0.0], [0.0, 0.0, 10.329]], "fractional_positions": {"Ga": "0.0004 0.0005 0.9999; 0.1670 0.2501 0.0003; 0.0011 0.1675 0.2506; 0.1657 0.4170 0.2503; 0.9986 0.9996 0.5009; 0.1679 0.2504 0.5009; 0.0004 0.1669 0.7504; 0.1666 0.4169 0.7506; 0.9994 0.5001 0.0004; 0.1670 0.7498 0.9996; 0.0011 0.6671 0.2508; 0.1648 0.9148 0.2498; 0.9992 0.4989 0.5006; 0.1650 0.7472 0.5008; 0.9994 0.6665 0.7502; 0.1668 0.9165 0.7491; 0.3332 0.9999 0.0009; 0.4998 0.2497 0.0001; 0.3334 0.1665 0.2507; 0.4973 0.4144 0.2511; 0.5025 0.2514 0.5013; 0.3341 0.1666 0.7493; 0.4999 0.4171 0.7500; 0.3330 0.4999 0.0003; 0.4997 0.7503 0.9998; 0.3342 0.6658 0.2504; 0.5015 0.9163 0.2503; 0.3334 0.4998 0.5003; 0.5001 0.7500 0.4988; 0.3336 0.6667 0.7498; 0.4995 0.9172 0.7485; 0.6666 0.0003 0.9999; 0.8336 0.2500 0.0004; 0.6665 0.1670 0.2502; 0.8322 0.4157 0.2508; 0.6661 0.0012 0.5007; 0.8343 0.2497 0.5005; 0.6671 0.1669 0.7507; 0.8330 0.4167 0.7502; 0.6656 0.4986 0.0005; 0.8349 0.7517 0.0006; 0.8347 0.9200 0.2511; 0.6666 0.5010 0.4991; 0.8331 0.7507 0.4989; 0.6669 0.6670 0.7508; 0.8331 0.9169 0.7499", "Cr": "0.3294 0.9996 0.4948; 0.6705 0.6656 0.2445", "N": "0.0015 0.0021 0.1884; 0.1674 0.2505 0.1892; 0.0014 0.1665 0.4393; 0.1665 0.4166 0.4390; 0.9999 0.0002 0.6893; 0.1671 0.2503 0.6893; 0.0002 0.1671 0.9389; 0.1661 0.4168 0.9392; 0.9984 0.5002 0.1891; 0.1677 0.7489 0.1880; 0.9985 0.6645 0.4391; 0.1597 0.9109 0.4380; 0.9998 0.4998 0.6893; 0.1664 0.7493 0.6893; 0.9998 0.6667 0.9389; 0.1669 0.9166 0.9383; 0.3329 0.9990 0.1906; 0.4991 0.2482 0.1885; 0.3375 0.1697 0.4401; 0.5003 0.4176 0.4394; 0.3330 0.0004 0.6852; 0.5009 0.2506 0.6896; 0.3332 0.1662 0.9385; 0.4991 0.4164 0.9384; 0.3324 0.4995 0.1889; 0.5004 0.7495 0.1892; 0.3330 0.6663 0.4389; 0.5007 0.9178 0.4394; 0.3331 0.5000 0.6889; 0.5006 0.7500 0.6882; 0.3337 0.6665 0.9385; 0.4996 0.9169 0.9382; 0.6670 0.0006 0.1886; 0.8338 0.2496 0.1890; 0.6677 0.1673 0.4388; 0.8329 0.4160 0.4392; 0.6667 0.0005 0.6892; 0.8338 0.2501 0.6891; 0.6668 0.1669 0.9391; 0.8328 0.4166 0.9391; 0.6623 0.4947 0.1893; 0.8384 0.7561 0.1894; 0.6672 0.6672 0.4348; 0.8322 0.9178 0.4394; 0.6667 0.5007 0.6885; 0.8331 0.7502 0.6883; 0.6674 0.6666 0.9408; 0.8334 0.9175 0.9383"}}, "run_times": ["one phase's search with PET-MAD, and its r²SCAN+rVV10 relaxations in our DFT code, 6 runs (96 atoms): 132 to 5,717 s each on 8 vCPUs (AMD EPYC, AMD EPYC 9755, Intel Xeon).", "one route's r²SCAN+rVV10 relaxations and elastic bands in our DFT code, with starts and steps from PET-MAD (96 atoms): 6,903 s on 8 vCPUs (AMD EPYC 9755).", "r²SCAN+rVV10 single points in our DFT code, with a search for lower electronic states and Bader charges (96 atoms): 2,188 s on 8 vCPUs (AMD EPYC 9755).", "the phases, bands and saddle relaxed again in r²SCAN, in our DFT code, with steps from PET-MAD (96 atoms): 1,777 s on 8 vCPUs (AMD EPYC 9755).", "r²SCAN single points in our DFT code, with a search for lower electronic states (96 atoms): 2,001 s on 8 vCPUs (AMD EPYC 9755).", "the phases, bands and saddle relaxed again in PBEsol, in our DFT code, with steps from PET-MAD (96 atoms): 2,728 s on 8 vCPUs (AMD EPYC 9755).", "PBEsol single points in our DFT code, with a search for lower electronic states (96 atoms): 756 s on 8 vCPUs (AMD EPYC 9755).", "the phases, bands and saddle relaxed again in LDA, in our DFT code, with steps from PET-MAD (96 atoms): 2,278 s on 8 vCPUs (AMD EPYC 9755).", "LDA single points in our DFT code, with a search for lower electronic states (96 atoms): 719 s on 8 vCPUs (AMD EPYC 9755).", "HSE06 single points in our DFT code, with a search for lower electronic states (96 atoms): 153 s on one H100."]}